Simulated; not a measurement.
{"series": "CH2CHN(CH2)CH2*, on the clean faces of conductors", "what_changes": "the face", "about": "These values are gathered from the members' own records, and the series may have further members that aren't given here. A pair of members is compared in the methods that have both. The methods disagree on it if two put it in opposite orders, each by more than any stated margin, and it's otherwise too close to tell if one is within that margin. Signs are counted likewise. A percentage is null where the mean size is within the margin. Agreement between methods doesn't show that they're right.", "quantities": [{"quantity": "the energy of 4 CH4(g) + NH3(g) → CH2CHN(CH2)CH2* + 6 H2(g), in eV", "methods_and_checks": ["Plane-wave PAW DFT. rev-vdW-DF2 made the structures and vibrations, from starts that learned potentials proposed, and r²SCAN+rVV10, optB88-vdW and RPBE are single points on those structures. optB88-vdW is close kin to rev-vdW-DF2, so their agreement shows little, and RPBE has no dispersion, so it binds large fragments too weakly. A star marks what is adsorbed. Each fragment is alone in its cell on a clean face, where a film that grows is crowded and rough. Energies are electronic, with no zero-point energy unless they say so. Against 9 binding energies of H, O and small molecules on Ru, Rh and Ir, derived from measurements, the mean absolute error was 0.33 eV (29% of the mean size) in rev-vdW-DF2, 0.49 (43%) in r²SCAN+rVV10, 0.33 (29%) in optB88-vdW and 0.29 (25%) in RPBE. In rev-vdW-DF2, all of them were too strong. RPBE's error is mostly that of NH₃ and two alkanes, which it binds too weakly or not at all. In rev-vdW-DF2, 7 differences between them of over 0.2 eV (0.61 on average) were 25% off, and 100% had the right sign. So rev-vdW-DF2 missed our pass mark (0.2 eV and 25%, with differences under 50% off and 85% right in sign). Trends between faces are barely tested. No measured case had a halogen, a precursor or a large ligand, or was on Mo or a compound."], "members": [{"member": "NiSi₂(111)", "rev-vdW-DF2": 3.54, "r²SCAN+rVV10": 3.88, "optB88-vdW": 3.48, "RPBE": 5.25}, {"member": "Ni₂Al₃(10-11)", "rev-vdW-DF2": 2.92, "r²SCAN+rVV10": 3.4, "optB88-vdW": 2.78, "RPBE": 4.53}], "agreement": {"margin": 0.05, "all methods but RPBE": {"on_each_member's_sign": {"agree": 2, "disagree": 0}, "on_each_pair's_order": {"agree": 1, "disagree": 0}}, "all methods": {"on_each_member's_sign": {"agree": 2, "disagree": 0}, "on_each_pair's_order": {"agree": 1, "disagree": 0}}, "r²SCAN+rVV10 against rev-vdW-DF2": {"on_each_member's_sign": {"agree": 2, "disagree": 0}, "on_each_pair's_order": {"agree": 1, "disagree": 0}, "mean_difference": 0.41, "mean_absolute_difference_as_percent_of_the_mean_size": 12.7, "mean_absolute_difference_in_changes_between_members_as_percent_of_their_mean_size": 22.6}, "optB88-vdW against rev-vdW-DF2": {"on_each_member's_sign": {"agree": 2, "disagree": 0}, "on_each_pair's_order": {"agree": 1, "disagree": 0}, "mean_difference": -0.1, "mean_absolute_difference_as_percent_of_the_mean_size": 3.1, "mean_absolute_difference_in_changes_between_members_as_percent_of_their_mean_size": 12.9}, "RPBE against rev-vdW-DF2": {"on_each_member's_sign": {"agree": 2, "disagree": 0}, "on_each_pair's_order": {"agree": 1, "disagree": 0}, "mean_difference": 1.66, "mean_absolute_difference_as_percent_of_the_mean_size": 51.4, "mean_absolute_difference_in_changes_between_members_as_percent_of_their_mean_size": 16.1}}}]}